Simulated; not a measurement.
{"formula": "ScNbGe", "space_group": "I4/mmm", "property": "relaxed structure and formation energy", "method": {"name": "r²SCAN", "program": "dft", "known_error": "On alloys and other crystals with few anions or none in our tests, it missed measured formation enthalpies by 0.05 eV per atom and volumes by 1.5% on average. Its competing phases and elements may have used any of our builds. Put on one zero, their energies agreed within 0.13 meV per atom in nine of ten, but about one magnetic run in fifty ended in another state."}, "notes": ["A learned potential took the relaxation's first steps, and DFT finished it. No distortion of lower symmetry was looked for, except any that an order of spins or orbitals brings, so the crystal may be unstable against one.", "The hull is built from a list of measured and predicted phases of these elements, in the same method. Most of those were relaxed by a learned potential and then loosely by DFT, which in a few left the potential's cell as it was.", "In our tests the cohesive energies of 22 transition metals missed by 0.4 eV per atom on average, and a compound carries its elements' errors in proportion.", "The states at the Fermi level are averaged over about 0.1 eV.", "The formation energy is relative to hcp Sc (ferromagnetic in r²SCAN, unlike the real metal; the moments lower that metal by about 40 meV per Sc atom), bcc Nb and diamond Ge."], "caution": "Some of these results are doubtful; see the notes after them.", "values": {"formation_energy_eV_per_atom": -0.704, "energy_above_hull_meV_per_atom": 20, "cohesive_energy_eV_per_atom": 5.48, "band_gap_eV": 0.0, "states_at_fermi_level_per_eV_per_atom": 0.74, "unenhanced_sommerfeld_coefficient_mJ_per_K2_per_mol_of_atoms": 1.74, "density_g_per_cm3": 6.18, "volume_Å3_per_atom": 18.86, "magnetic_order": "antiferromagnetic", "kind_of_order_is_decided_in_this_method": true, "net_moment_μB_per_formula_unit": 0.0, "dimensions_of_bonding": 3, "is_polar": false, "nearest_neighbours_Å": {"Nb–Nb": 2.75, "Nb–Ge": 2.8, "Sc–Ge": 2.82}, "neighbours": {"Sc": "5 Ge (4 at 2.82 and 1 at 2.85 Å), 4 Nb at 3.27 Å and 4 Sc at 3.54 Å", "Nb": "4 Nb at 2.75 Å, 4 Ge at 2.80 Å and 4 Sc at 3.27 Å [distorted cuboctahedron]", "Ge": "4 Nb at 2.80 Å and 5 Sc (4 at 2.82 and 1 at 2.85 Å)"}, "shortest_distances_of_other_pairs_Å": {"Ge–Ge": 3.89}, "lowest_mixture_of_other_formulas": [{"formula": "Sc5Ge3", "space_group": "P6_3/mcm", "share_of_atoms": 0.533, "formation_energy_eV_per_atom": -0.919, "structure_is_from": "the Materials Project"}, {"formula": "Nb2Ge", "space_group": "Pnma", "share_of_atoms": 0.4, "formation_energy_eV_per_atom": -0.511, "structure_is_from": "Alexandria"}, {"formula": "Nb", "share_of_atoms": 0.067}], "energy_above_that_mixture_meV_per_atom": -9}, "structure": {"cell": {"a": 3.886, "c": 14.991}, "sites": [["Sc", "4e", 0, 0, 0.1755], ["Nb", "4c", 0, 0.5, 0], ["Ge", "4e", 0, 0, 0.3653]], "relaxed_in": "r²SCAN", "before_relaxation": {"source": "a calculated one from the Alexandria database", "space_group": "I4/mmm", "cell": {"a": 3.913, "c": 14.952}, "sites": [["Sc", "4e", 0, 0, 0.1746], ["Nb", "4c", 0, 0.5, 0], ["Ge", "4e", 0, 0, 0.3642]]}}, "notes_on_the_results": {"notes": ["The crystal lies 20 meV per atom above another structure of this formula, one from OQMD in space group P4/nmm. That structure has a formation energy of −0.723 eV per atom and 19.0 Å³ per atom, and is listed with 6 atoms in its primitive cell. On its own mesh of k-points, that structure's gap is zero in r²SCAN.", "DFT often gives a metal weak moments that the real one lacks, so this one's may not be real."]}, "run_times": {"relaxation_and_ground_state": ["The learned potential PET-MAD, first guess at the structure, which DFT may not use (6 atoms): 11 s on 4 vCPUs (AMD EPYC).", "r²SCAN single point, 10 runs: from 8 s (6 atoms, 72 k-points, spin-polarised) to 26 s (6 atoms, 400 k-points, spin-polarised, light settings) on 4 vCPUs (AMD EPYC), summing to 2.4 min.", "r²SCAN single point, 5 runs (12 atoms, spin-polarised): from 13 s (200 k-points, light settings) to 34 s (288 k-points, light settings) on 16 vCPUs (AMD EPYC), summing to 1.8 min.", "r²SCAN relaxation, 2 runs (spin-polarised): 11 s (6 atoms, 400 k-points, 6 steps) and 34 s (12 atoms, 392 k-points, 5 steps) on 16 vCPUs (AMD EPYC).", "r²SCAN single point with band energies (12 atoms, 392 k-points, bands at 111 k-points, spin-polarised): 23 s on 16 vCPUs (AMD EPYC).", "Together these used 57 vCPU-minutes."]}}